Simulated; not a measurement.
{"formula": "Ba2La2CoW2O12", "space_group": "R-3m", "property": "relaxed structure and formation energy", "method": {"name": "r²SCAN+U (U = 2.3 eV on Co and 3 eV on W)", "program": "dft", "known_error": "On oxides and halides with a U in our tests, it missed measured formation enthalpies by 0.03 eV per atom and volumes by 1% on average. Its competing phases and elements may have used any of our builds. Put on one zero, their energies agreed within 0.13 meV per atom in nine of ten, but about one magnetic run in fifty ended in another state."}, "notes": ["A learned potential took the relaxation's first steps, and DFT finished it. No distortion of lower symmetry was looked for, except any that an order of spins or orbitals brings, so the crystal may be unstable against one.", "The values with spin–orbit coupling rest on a further run, with no atom moved and the spins started along c. All the others leave it out.", "The hull is built from a list of measured and predicted phases of these elements, in the same method. Most of those were relaxed by a learned potential and then loosely by DFT, which in a few left the potential's cell as it was.", "The energies of the metals with a U, and of O₂, F₂ and Cl₂, each have a shift that is fitted to measured formation enthalpies.", "A label such as O1 counts that element's sites, in the structure's order.", "The formation energy is relative to bcc Ba, double hcp La, Co's fitted energy, W's fitted energy and O₂'s fitted energy.", "Our list of phases has no other structure of this formula, so none was compared.", "The formation energy isn't corrected for spin–orbit coupling.", "In our tests on oxides, the gap in r²SCAN with a U missed measured ones by 0.5 eV on average, and was about as often too wide as too narrow.", "r²SCAN+U can choose the wrong magnetic order, or give one to a crystal that really has none."], "caution": "Some of these results are doubtful; see the notes after them.", "values": {"formation_energy_eV_per_atom": -2.909, "energy_above_hull_meV_per_atom": 25, "band_gap_eV": 2.47, "gap_is_direct": false, "least_direct_gap_eV": 2.62, "density_g_per_cm3": 7.63, "volume_Å3_per_atom": 13.41, "magnetic_order": "ferromagnetic", "kind_of_order_is_decided_in_this_method": false, "net_moment_μB_per_formula_unit": 3.0, "band_gap_with_spin_orbit_eV": 2.44, "dimensions_of_bonding": 3, "is_polar": false, "nearest_neighbours_Å": {"W–O": 1.85, "Co–O": 2.05, "La–O": 2.62, "Ba–O": 2.8}, "neighbours": {"Ba": "12 O (3 at 2.80, 6 at 2.87 and 3 at 3.14 Å) [BaO₁₂ anticuboctahedron]", "La": "12 O (3 at 2.62, 3 at 2.71 and 6 at 2.84 Å) [LaO₁₂ cuboctahedron]", "Co": "6 O at 2.05 Å [CoO₆ octahedron, angles 84 to 96°]", "W": "6 O (3 at 1.85 and 3 at 1.99 Å) [WO₆ octahedron, angles 82 to 99°]", "O1": "1 W at 1.99 Å, 1 Co at 2.05 Å (W–O–Co 171°), 3 La (1 at 2.62 and 2 at 2.84 Å) and 1 Ba at 3.14 Å", "O2": "1 W at 1.85 Å, 1 La at 2.71 Å and 3 Ba (1 at 2.80 and 2 at 2.87 Å)"}, "shortest_distances_of_other_pairs_Å": {"La–W": 3.44, "La–Co": 3.45, "Ba–W": 3.53, "Ba–Co": 3.66, "Ba–Ba": 3.75, "La–La": 3.92}, "lowest_mixture_of_other_formulas": [{"formula": "Ba2CoWO6", "space_group": "Fm-3m", "share_of_atoms": 0.526, "formation_energy_eV_per_atom": -2.629, "structure_is_from": "the Materials Project"}, {"formula": "La2WO6", "space_group": "P2_12_12_1", "share_of_atoms": 0.474, "formation_energy_eV_per_atom": -3.272, "structure_is_from": "the Materials Project"}], "energy_above_that_mixture_meV_per_atom": 25}, "measured": ["Measured on Ba2La2CoW2O12 (R-3): saturation moment per atom 0.1105 μB (powder, 1.8 K, DC magnetisation).", "Measured on Ba2La2CoW2O12 (R-3): saturation moment per atom 0.1158 μB (powder, 1.8 K, SQUID magnetisation)."], "structure": {"cell": {"a": 5.669, "c": 27.461}, "sites": [["Ba", "6c", 0, 0, 0.1334], ["La", "6c", 0, 0, 0.294], ["Co", "3a", 0, 0, 0], ["W", "6c", 0, 0, 0.4191], ["O", "18h", 0.1543, 0.8457, 0.6281], ["O", "18h", 0.1677, 0.8323, 0.2157]], "relaxed_in": "r²SCAN+U (U = 2.3 eV on Co and 3 eV on W)", "before_relaxation": {"source": "a calculated one from the Open Quantum Materials Database", "space_group": "R-3m", "cell": {"a": 5.66, "c": 27.323}, "sites": [["Ba", "6c", 0, 0, 0.1327], ["La", "6c", 0, 0, 0.2943], ["Co", "3a", 0, 0, 0], ["W", "6c", 0, 0, 0.4195], ["O", "18h", 0.1553, 0.8447, 0.6282], ["O", "18h", 0.1657, 0.8343, 0.2151]]}}, "notes_on_the_results": {"notes": ["The lowest orders that were compared lie within 1 meV per magnetic atom of each other, so in this method the crystal would order only below about 10 K, if at all, unless other pairs of spins couple more strongly.", "Through its 12 O, Ba shares faces with 3 Ba, 4 La, 1 Co and 3 W, and corners with 6 Ba, 3 La and 3 W. Through its 12 O, La shares faces with 4 Ba, 3 La, 3 Co and 4 W, and corners with 3 Ba and 6 La. Through its 6 O, Co shares faces with 2 Ba and 6 La, and corners with 6 W. Through its 6 O, W shares faces with 3 Ba and 4 La, and corners with 3 Ba and 3 Co.", "The magnetic order is undecided, since the lowest states are too close to rank with confidence.", "Occupations of the d shells' natural orbitals, out of 1 for each spin, with U = 2.3 eV on Co and 3 eV on W: Co, majority 1.00, 0.99 × 4 and minority 0.98 × 2, 0.12 × 2, 0.05; W, 0.40 × 2, 0.35 × 2, 0.33 in both spins.", "The electrons with a U may settle in several states, and this is the lowest that a search found in this cell.", "The band gap is indirect, from the zone-boundary point k = (0.5, 0, 0.5) to the zone-boundary point k = (0, 0, 1.5). Both edges of the gap belong to the minority spin. The least direct gap within one spin lies at the zone-boundary point k = (0.5, 0, 0.5). Here k is in the reciprocal axes of the conventional cell."]}, "run_times": {"relaxation_and_ground_state": ["The learned potential PET-OMat, first guess at the structure, which DFT may not use (19 atoms): 10 s on 4 vCPUs (Intel Xeon).", "r²SCAN+U single point, 8 runs: from 8 s (19 atoms, 32 k-points, light settings) to 26 s (38 atoms, 16 k-points, spin-polarised, light settings) on 4 vCPUs (AMD EPYC), summing to 2.0 min.", "r²SCAN+U single point, 4 runs (spin-polarised): from 11 s (38 atoms, 16 k-points, light settings) to 27 s (38 atoms, 98 k-points) on 16 vCPUs (AMD EPYC), summing to 67 s.", "r²SCAN+U search for the lowest filling of the orbitals, 2 runs (19 atoms, 16 k-points, spin-polarised, light settings): 14 to 60 s each on 4 vCPUs (AMD EPYC).", "r²SCAN+U relaxation (19 atoms, 32 k-points, spin-polarised, 7 steps): 19 s on 16 vCPUs (AMD EPYC).", "r²SCAN+U single point with band energies, 2 runs (19 atoms, 196 k-points, spin-polarised): 13 s (bands at 47 k-points) and 15 s (bands at 34 k-points) on 16 vCPUs (AMD EPYC).", "r²SCAN+U single point with band energies (19 atoms, 36 k-points, bands at 10 k-points, spin-polarised): 17 s on 4 vCPUs (AMD EPYC).", "r²SCAN+U+SOC single point with band energies (19 atoms, 36 k-points, bands at 10 k-points): 20 s on 16 vCPUs (AMD EPYC).", "Together these used 50 vCPU-minutes."]}}